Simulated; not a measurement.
{"material": "amorphous Zn₅₅Sn₃₀In₁₅ oxide", "family": "amorphous oxide semiconductors", "design": {"base": "Zn", "second": "Sn", "second_percent": 30, "third": "In", "third_percent": 15, "fourth": null, "fourth_percent": 0}, "nominal_atomic_percent": {"In": 6.32, "O": 57.89, "Sn": 12.63, "Zn": 23.16}, "method": "The learned potential PET-MAD-S 1.6 cooled 6 melts of about 97 atoms (starting temperature 3300 to 3500 K) at 72 to 230 K/ps, with its pressure corrected to DFT's, to 45% of their starting temperature, and then to 300 K in a few ps. r²SCAN+rVV10 then relaxed each glass's atoms and volume at 0 K. Springs kept the hot anions from pairing. So fast a quench leaves more disorder than a real glass has, and the composition may really crystallise or unmix. VASP then calculated the cells in r²SCAN+rVV10 at one k-point, without spin. A cell counts as relaxed if no force is over 0.15 eV/Å. A learned potential proposes how the ions follow a strain or a field, and directions in which it slides are pinned. That can leave one cell's modulus a fifth too high. The moduli are Voigt's averages, an upper bound. Neighbours are counted within 1.32 times the cation's usual distance to its three nearest anions, and their means are over the cations. The mean bond length averages each kind of bond's median. The formation energy is from the elements' crystals and molecules, whose runs had their own cutoff and k-meshes, with no correction. The electrons' responses are plain r²SCAN's. ε∞ is from our DFT code, by perturbation theory on a 3×3×3 mesh, with the cells as VASP had relaxed them. The ions' part of κ is VASP's, with Born charges from a finite field at one k-point. The spectrum is VASP's, of independent electrons on a 3×3×3 mesh, with the empty bands raised by HSE06's shift. Tauc's line is fitted where α is 30,000 to 200,000 per cm, and no gap is given where it ends well below the cells' lowest transitions. The index is at 633 nm, from our DFT code's ε∞, with that spectrum's dispersion.", "check_against_measurements": {"summary": "Against measurements on dense films and bulk glasses of oxides and oxynitrides, this method's mean error, and its root-mean-square error in a change, were: density 1% low and 5% (45 cases); Young's modulus 18% low and 21% (29 cases); index 1% high and 3% (34 cases); dielectric constant κ 3% low and 37% (76 cases); Tauc gap 13% low and 23% (31 cases, and 1 with no value). Over amorphous materials of all sorts, they were 1% high and 2% for 50 bond lengths, and 1% high and 13% for 53 coordination numbers. No formation energy or thermal conductivity was compared. Those cases had ε∞ from VASP's finite field at one k-point, so the index and κ with our DFT code's ε∞ haven't been compared with measurements.", "properties": {"density": {"bar": "met", "least_change_taken_as_resolved": "12%"}, "Young's modulus": {"bar": "missed, with an error in a change of 21% (23% among films), against a bar of 11% and 64% for predicting no change", "least_change_taken_as_resolved": "26%"}, "refractive index": {"bar": "missed, with an error in a change of 4.1% among films, against a bar of 3.5% and 19% for predicting no change", "least_change_taken_as_resolved": "7%"}, "dielectric constant κ": {"bar": "missed, with an error in a change of 37% (45% among films), against a bar of 15% and 90% for predicting no change", "least_change_taken_as_resolved": "57%"}, "mean bond length": {"bar": "missed, with an error in a change of 2.7% among films, against a bar of 2% and 22% for predicting no change", "least_change_taken_as_resolved": "4%"}, "mean coordination number": {"bar": "missed, with an error in a change of 13% (15% among films), against a bar of 10% and 69% for predicting no change", "least_change_taken_as_resolved": "17%"}}}, "density_g_per_cm3": {"mean": 6.145, "standard_error": 0.041, "cells": 6}, "youngs_modulus_gpa": {"mean": 103.98, "standard_error": 1.959, "cells": 6}, "refractive_index": {"mean": 2.136, "standard_error": 0.008, "cells": 4}, "static_dielectric_constant": {"mean": 13.861, "standard_error": 0.335, "cells": 4}, "mean_coordination": {"mean": 4.918, "standard_error": 0.022, "cells": 6}, "mean_bond_length_angstrom": {"mean": 2.048, "standard_error": 0.002, "cells": 6}, "formation_energy_ev_per_atom": {"mean": -1.665, "standard_error": 0.005, "cells": 6}, "reuss_lower_bound_on_youngs_modulus_gpa": 84.953, "neighbours": {"In": {"O": {"number": 5.778, "median_distance_angstrom": 2.172}}, "O": {"In": {"number": 0.617, "median_distance_angstrom": 2.172}, "Sn": {"number": 1.237, "median_distance_angstrom": 2.057}, "Zn": {"number": 1.721, "median_distance_angstrom": 1.996}}, "Sn": {"O": {"number": 5.635, "median_distance_angstrom": 2.057}}, "Zn": {"O": {"number": 4.296, "median_distance_angstrom": 1.996}}}, "notes_on_the_results": {"remarks": ["2 of the 6 melts showed Bragg peaks at first, and ended amorphous only when cooled again, faster.", "HSE06's highest filled and lowest empty levels at Γ, which may be a defect's, lie 2.32, 1.66, 2.13, 2.23 eV apart in the cells. It puts the six levels on each side of the gap 1.20 eV further apart, on average, than r²SCAN does.", "No Tauc gap is given, since the fitted line ends below the cells' lowest transitions.", "The cells' own indices are 2.113, 2.146, 2.146, 2.137, and those cells' mean density is 6.113 g/cm³."]}, "run_times": ["r²SCAN response to a field in our DFT code, 4 runs (95 to 100 atoms): 29 to 37 s each on one H100."]}